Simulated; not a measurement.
{"formula": "SrTiO3", "space_group": "Pm-3m", "property": "a dopant's or impurity's charge states, levels and formation energy", "of": {"defect": "Mg on Ti's site"}, "series": ["Guests on Ti's site in SrTiO3 (Pm-3m)", "Mg on Ti's site in different crystals"], "results": {"r²SCAN": {"method": {"name": "r²SCAN supercell at one k-point, searched from several starting structures in PBEsol, with more supplied afterwards, corrected for its size, and set against HSE06's band edges, with the energies of the states that are stable or nearly so from a larger supercell of 130 atoms", "program": "VASP 6.6.1 for the supercells and the alignment of the band edges, and our DFT code for the host's permittivities, gap in HSE06 and competing phases, with our own scripts for the search, the relaxations and the size correction", "known_error": "As it's run here, against 16 measured levels of s and p elements on a site (12 in Si or Ge), this method was 0.09 eV off on average, or 7% of the gap (34% at worst), where guessing mid-gap is 31% off. That passed our mark. It gave no value for 2 more. The tests of the method as it's run here weren't blind: the calculation, and our rules for which values count, were refined after results on those cases had been seen, though nothing was fitted to them. Formation energies were checked only for 8 interstitial 3d metals in Si, and were 0.43 eV (16%) from measured ones on average, and mostly too low.", "formation_energies": "They are VASP's, all raised by 0.17 eV, which is our DFT code's difference from it on single points at a charge of −2, each with its own elements. That is because VASP's PAW files here are lighter."}, "values": {"host_band_gap_in_HSE06_eV": 3.33, "stable_charges": [2, -2], "further_charges_may_be_stable": true, "transition_levels": [{"charges": "+2/-2", "above_valence_band_eV": 0.46, "below_conduction_band_eV": 2.88}], "formation_energy_with_fermi_level_at_valence_band_top_eV": {"+2": 1.58, "0": 2.62, "-2": 3.4}, "formation_energy_with_fermi_level_in_mid_gap_eV": 0.07, "growth_for_these_energies": {"favours_the_defect": "most", "chemical_potentials_from_elements_at_0_K_eV": {"Mg": -4.85, "Ti": -8.87}, "in_equilibrium_with": ["O₂ gas at 1000 K and 1 bar", "solid MgO from the Materials Project", "solid Sr₄Ti₃O₁₀ from the Materials Project"]}}, "bader_charges": {"method": "Bader's partition of r²SCAN's density in our DFT code, on VASP's structures and spins, in units of e. They are usually much smaller than formal charges.", "by_the_cell's_charge": {"+2": {"guest": 1.75, "atom_that_it_replaces": 2.34, "nearest_neighbours": [{"element": "O", "count": 4, "mean_charge": -1.38, "in_the_perfect_crystal": -1.32}]}, "−2": {"guest": 1.75, "atom_that_it_replaces": 2.34, "nearest_neighbours": [{"element": "O", "count": 6, "mean_charge": -1.37, "in_the_perfect_crystal": -1.32}]}}}, "second_code": {"method": "Our DFT code repeated the stable states in r²SCAN as single points on VASP's structures and spins, with its own PAW files and its own energies of the elements. It then searched each for a lower electronic state, with the spin free and the atoms held. The structures, the band edges, any change in a larger supercell and any hydrogen-like estimate are taken from the first calculation, so those aren't checked.", "formation_energy_from_the_elements_in_mid_gap": {"VASP_eV": 3.93, "dft_eV": 4.1, "difference_as_percent": 4.2}, "search_by_charge": {"+2": "It found no state more than 0.05 eV lower.", "−2": "It found no state more than 0.05 eV lower."}}}, "HSE06": {"method": {"name": "HSE06 supercell at one k-point, with the atoms relaxed from where r²SCAN left them after a search in PBEsol, and from the structures that were supplied afterwards, and corrected for its size, with r²SCAN's changes of energy in a larger supercell of 130 atoms", "program": "Our DFT code, after the semilocal runs in VASP 6.6.1, with our own scripts for the search, the relaxations and the size correction", "known_error": "As it's run here, against 18 measured levels of s and p elements on a site (13 in Si or Ge), this method was 0.08 eV off on average, or 9% of the gap (36% at worst), and mostly too high, where guessing mid-gap is 32% off. That passed our mark. The tests of the method as it's run here weren't blind: the calculation, and our rules for which values count, were refined after results on those cases had been seen, though nothing was fitted to them."}, "values": {"host_band_gap_eV": 3.33, "stable_charges": [0, -2], "further_charges_may_be_stable": true, "transition_levels": [{"charges": "0/-2", "above_valence_band_eV": 0.61, "below_conduction_band_eV": 2.72}]}}, "DD-RSH-CAM": {"method": {"name": "DD-RSH-CAM supercell at one k-point, with the atoms relaxed from where r²SCAN left them after a search in PBEsol, and from the structures that were supplied afterwards, and corrected for its size, with r²SCAN's changes of energy in a larger supercell of 130 atoms", "program": "Our DFT code, after the semilocal runs in VASP 6.6.1, with our own scripts for the search, the relaxations and the size correction", "known_error": "As it's run here, against 16 measured levels of s and p elements on a site (13 in Si or Ge), this method was 0.10 eV off on average, or 10% of the gap (42% at worst), and mostly too high, where guessing mid-gap is 31% off. That passed our mark. It gave no value for 2 more. The tests of the method as it's run here weren't blind: the calculation, and our rules for which values count, were refined after results on those cases had been seen, though nothing was fitted to them."}, "values": {"host_band_gap_eV": 4.27, "stable_charges": [2, 0, -2], "further_charges_may_be_stable": true, "transition_levels": [{"charges": "+2/0", "above_valence_band_eV": 1.14, "below_conduction_band_eV": 3.13}, {"charges": "0/-2", "above_valence_band_eV": 1.16, "below_conduction_band_eV": 3.11}]}}}, "agreement": "The functionals r²SCAN, HSE06 and DD-RSH-CAM agree that this defect can turn negative (an acceptor level), but not on whether it can also turn positive (a donor level): in r²SCAN it is stable at a charge of +2 and −2; in HSE06 at 0 and −2; in DD-RSH-CAM at +2, 0 and −2. A level counts here however deep it is, and needn't dope the crystal. In HSE06 a state at a disputed charge isn't counted, so that difference may not be real. Further charges may be stable in each. The one level that can be compared is (0/−2): HSE06 and DD-RSH-CAM put it 18% and 27% of the way up their gaps, and differ by 9% of the gap. These results aren't independent: they share the structures that were supplied, the hybrids otherwise start from r²SCAN's structures and spins, or from each other's, and try no other charge, and r²SCAN takes HSE06's band edges.", "formation_energy_from_the_elements_in_mid_gap": {"about": "The guest comes from its element at 0 K, and any atom that it replaces returns to its own, so no compound limits their chemical potentials. The Fermi level is in the middle of HSE06's gap, and each method has its own lowest charge there. The elements have r²SCAN's structures and magnetic orders in each method, but for weak moments and moves worth under 0.05 eV, and any change that r²SCAN found in a larger supercell is added in each, unless the notes on HSE06 say otherwise. Unless it's noted otherwise, the r²SCAN and rev-vdW-DF2 values are VASP's, shifted by our DFT code's difference from it on single points in r²SCAN. The HSE06 value comes from the same code and supercells as its levels, with no dispersion forces. The rev-vdW-DF2 value comes from single points in VASP on r²SCAN's structures and spins, at each charge within 0.5 eV of the lowest in r²SCAN. HSE06's and rev-vdW-DF2's formation energies haven't been checked against measurements. HSE06's value rests on elemental Ti, and a hybrid is poorly suited to a metal with partly filled d bands.", "r²SCAN": {"program": "VASP, shifted towards our DFT code", "charge": -2, "energy_eV": 4.1}, "HSE06": {"program": "our DFT code", "charge": -2, "energy_eV": 4.22, "by_charge_with_fermi_level_at_valence_band_top_eV": {"0": 6.32, "−2": 7.55}}, "rev-vdW-DF2": {"program": "VASP, shifted towards our DFT code", "charge": -2, "energy_eV": 3.73}, "agreement": {"on_the_sign": "they agree", "spread_eV": 0.49, "spread_as_percent_of_the_mean_size": 12}}, "explaining_quantities": {"about": "These are for the first supercell, and the charges that came out stable, except those whose energy is only an estimate. Each functional relaxes from the last one's structure, and stops once it's predicted to gain under 8 meV more (16 in r²SCAN, after its first step), so distances may be a few hundredths of an Å off its own minimum, or still the last one's. One k-point can split bonds that should be equal, by as much as 6% for a soft centre in a narrow gap, and so a splitting of that size doesn't show a real distortion. A guest's move off its site may be false too. Orbitals are Kohn–Sham ones at the supercell's one k-point, which misses the band edges, and count from that functional's own valence-band top with no correction for the cell's charge, so they aren't transition levels. The nearest atoms needn't all be bonded.", "host_band_edges_on_r²SCAN's_structure_with_the_mean_potentials_aligned": {"r²SCAN": {"valence_band_top_eV": 0.0, "conduction_band_bottom_eV": 2.24}, "HSE06": {"valence_band_top_eV": -0.7, "conduction_band_bottom_eV": 2.63}}, "r²SCAN": {"moments_and_shares": "within VASP's atomic spheres", "nearest_atoms_of_the_replaced_atom_Å": {"O": [1.95, 1.95, 1.95, 1.95, 1.95, 1.95]}, "by_charge": {"+2": {"nearest_atoms_Å": {"O": [1.93, 1.97, 1.97, 1.98, 2.58, 2.86]}, "guest_off_its_site_Å": 0.12, "largest_move_of_a_host_atom_Å": 1.26, "the_cell's_moment_μB": 0, "highest_filled_orbital": {"eV": -0.27, "percent_on_the_guest": 0}, "lowest_empty_orbital": {"eV": 2.7, "percent_on_the_guest": 0}}, "-2": {"nearest_atoms_Å": {"O": [2.02, 2.02, 2.03, 2.03, 2.04, 2.04]}, "guest_off_its_site_Å": 0.0, "largest_move_of_a_host_atom_Å": 0.25, "the_cell's_moment_μB": 0, "highest_filled_orbital": {"eV": -0.37, "percent_on_the_guest": 0}, "lowest_empty_orbital": {"eV": 2.76, "percent_on_the_guest": 0}}}}, "HSE06": {"moments_and_shares": "Hirshfeld's and Voronoi's, in our DFT code", "nearest_atoms_of_the_replaced_atom_Å": {"O": [1.95, 1.95, 1.95, 1.95, 1.95, 1.95]}, "by_charge": {"+2": {"is_settled": false, "nearest_atoms_Å": {"O": [1.93, 1.96, 1.98, 1.99, 2.65, 2.93]}, "guest_off_its_site_Å": 0.16, "largest_move_of_a_host_atom_Å": 1.28, "the_cell's_moment_μB": 0, "highest_filled_orbital": {"eV": -0.32, "percent_on_the_guest": 0}, "lowest_empty_orbital": {"eV": 3.9, "percent_on_the_guest": 0}}, "0": {"nearest_atoms_Å": {"O": [1.96, 2.01, 2.01, 2.03, 2.04, 2.77]}, "guest_off_its_site_Å": 0.11, "largest_move_of_a_host_atom_Å": 1.16, "the_cell's_moment_μB": 0, "highest_filled_orbital": {"eV": -0.29, "percent_on_the_guest": 0}, "lowest_empty_orbital": {"eV": 3.97, "percent_on_the_guest": 0}}, "-2": {"nearest_atoms_Å": {"O": [2.03, 2.03, 2.04, 2.04, 2.05, 2.05]}, "guest_off_its_site_Å": 0.0, "largest_move_of_a_host_atom_Å": 0.23, "the_cell's_moment_μB": 0, "highest_filled_orbital": {"eV": -0.37, "percent_on_the_guest": 0}, "lowest_empty_orbital": {"eV": 3.93, "percent_on_the_guest": 0}}}}, "DD-RSH-CAM": {"moments_and_shares": "Hirshfeld's and Voronoi's, in our DFT code", "nearest_atoms_of_the_replaced_atom_Å": {"O": [1.95, 1.95, 1.95, 1.95, 1.95, 1.95]}, "by_charge": {"+2": {"nearest_atoms_Å": {"O": [1.92, 1.94, 1.99, 2.0, 2.76, 3.0]}, "guest_off_its_site_Å": 0.22, "largest_move_of_a_host_atom_Å": 1.3, "the_cell's_moment_μB": 0, "highest_filled_orbital": {"eV": -0.33, "percent_on_the_guest": 0}, "lowest_empty_orbital": {"eV": 4.86, "percent_on_the_guest": 0}}, "0": {"nearest_atoms_Å": {"O": [1.94, 2.02, 2.02, 2.03, 2.05, 2.9]}, "guest_off_its_site_Å": 0.15, "largest_move_of_a_host_atom_Å": 1.23, "the_cell's_moment_μB": 0, "highest_filled_orbital": {"eV": -0.28, "percent_on_the_guest": 0}, "lowest_empty_orbital": {"eV": 4.92, "percent_on_the_guest": 0}}, "-2": {"nearest_atoms_Å": {"O": [2.04, 2.05, 2.05, 2.05, 2.06, 2.06]}, "guest_off_its_site_Å": 0.0, "largest_move_of_a_host_atom_Å": 0.21, "the_cell's_moment_μB": 0, "highest_filled_orbital": {"eV": -0.36, "percent_on_the_guest": 0}, "lowest_empty_orbital": {"eV": 4.89, "percent_on_the_guest": 0}}}}}, "structure": {"host": {"relaxed_in": "r²SCAN", "relaxed_by": "our DFT code", "cell": {"a": 3.907}, "sites": [["Sr", "1a", 0, 0, 0], ["Ti", "1b", 0.5, 0.5, 0.5], ["O", "3c", 0, 0.5, 0.5]], "starting_structure": "a measured one from the Crystallography Open Database"}, "defect_in_r²SCAN": {"supercell_vectors_Å": [[3.907, 7.813, 3.907], [3.907, 3.907, -7.813], [-3.907, 7.813, -3.907]], "the_16_nearest_atoms_from_the_guest_by_charge_Å": {"+2": [["O", -0.29, -0.01, 1.91], ["O", 1.96, 0.09, -0.09], ["O", -0.01, -1.95, -0.25], ["O", -0.29, 1.94, -0.23], ["O", -1.02, 0.04, -2.38], ["O", -2.64, -1.09, -0.16], ["Sr", 1.9, -1.95, 1.81], ["Sr", 1.92, 1.94, 1.83], ["Sr", 1.92, -1.97, -1.96], ["Sr", -1.98, -2.01, 1.96], ["Sr", 1.92, 1.99, -2.03], ["Sr", -2.03, 2.01, 1.91], ["Sr", -2.12, 2.19, -2.13], ["Sr", -2.04, -2.19, -2.21], ["Ti", -0.14, -0.02, 3.76], ["Ti", -0.1, 3.81, -0.17]], "-2": [["O", 0.0, -0.13, 2.01], ["O", -0.01, 0.13, -2.02], ["O", 2.02, 0.2, -0.02], ["O", -2.02, -0.2, 0.02], ["O", 0.19, -2.03, -0.12], ["O", -0.2, 2.03, 0.11], ["Sr", -1.93, 1.94, -1.93], ["Sr", -1.92, -1.95, 1.93], ["Sr", 1.94, -1.93, 1.93], ["Sr", -1.94, -1.94, -1.93], ["Sr", 1.93, 1.95, -1.93], ["Sr", 1.95, -1.93, -1.95], ["Sr", -1.94, 1.94, 1.95], ["Sr", 1.95, 1.95, 1.94], ["Ti", 0.01, -0.01, 3.85], ["Ti", 0.02, 0.01, -3.86]]}}}, "notes": {"on all the methods": ["The perfect crystal gains by a distortion that a defect or a carrier set off in another calculation, so it is probably unstable at 0 K. These numbers count from the undistorted form, and a state whose cell has taken up that distortion comes out too low.", "Charges from +2 to −2 were calculated, in a supercell of 60 atoms whose images lie 9.6 Å apart. There, at one mean-value k-point, away from Γ, VASP relaxed 32 defect structures with PBEsol, and then, with r²SCAN, the best at each charge that the defect held. A relaxation stops, often at its first step in the second functional, once it is predicted to gain under 4 meV more in the first or 8 meV in the second (16 after its first step), and that gain is counted. One that runs out of steps may have up to 50 meV left. The size correction (after Kumagai and Oba) uses a static permittivity taken as over 200. In our DFT code's perturbation theory with r²SCAN a polar vibration is imaginary, at 91i cm⁻¹, so the crystal has no static permittivity of its own, and that vibration is taken as real and very soft. Of the structures in PBEsol, 16 began from random distortions, at charges of 0 and −2, and twelve of these came to no usable end. Where PBEsol left other forms near the best there, the lowest few were relaxed in r²SCAN too. Last, at 0, six in PBEsol began with two of the host's O atoms joined. That stage found no clearly lower state that is counted. Since the first supercell's size can decide between close structures, one more of them, at a charge of −2, was relaxed in r²SCAN in a larger one too. No clearly lower state came of that. After all that, three more structures were supplied, since other runs of ours suggested a lower state or a further stable charge. At +1 and 0 there were two from a separate search of ours for the same defect, in r²SCAN and HSE06, whose moves of the atoms were copied from a wider supercell. At +2 there was one that we had reached by relaxations, at this charge or others, from a structure that our searches by DFT had found for another guest in this crystal. Each was relaxed in r²SCAN in the first supercell and, if it was sound there, in the larger one, which decides. At +2 it gave the only state that the defect holds by itself in r²SCAN. At +1 and 0 it gave no clearly lower state that is counted in r²SCAN. This study's search in PBEsol hadn't reached +2 and +1.", "Only the nearest neighbours are listed, so longer bonds may be left out.", "Every value leaves out spin–orbit coupling, which in r²SCAN narrows the host's gap by 0.02 eV (1%).", "The host was relaxed with its symmetry kept. On a coarser k-mesh that both codes took, VASP's gap with the supercell's PAW files differs from our DFT code's in HSE06 by −0.077 eV (−2.3%), and in DD-RSH-CAM by −0.089 eV (−2.1%). The conduction-band bottom is set by our DFT code's gap, so depths below it from VASP's cells would change by as much against VASP's own.", "DD-RSH-CAM's share of exact exchange comes from the electronic permittivity in r²SCAN, and wasn't made self-consistent. Fitted to the screening in the random-phase approximation on r²SCAN's bands, its inverse range is 1.43 Å⁻¹.", "The search can still miss a lower structure. In 91 settled defects of a random sample, twelve further random starting structures at each charge that they held lowered the least energy at some Fermi level by over 0.1 eV in 11, in r²SCAN's first supercell. The median of those falls was 0.4 eV (17% of the gap), and the largest 1.9 eV. Counting unstable charges too, 27 of 424 states fell by over 0.1 eV. This record's values include no such further random structures.", "To scale any error here, 0.1 eV is 3% of this crystal's gap in HSE06. The tests and other runs of ours that the methods' notes cite mostly used earlier builds of the programs."], "on r²SCAN": ["Aligned by the mean electrostatic potential, HSE06's valence-band top lies 0.70 eV below r²SCAN's, and its conduction-band bottom 0.39 eV above r²SCAN's, whose gap is 2.24 eV with the supercell's settings. Unless it is said below, a deep level stays put while those edges move, so its depth changes by that edge's shift.", "With r²SCAN, VASP also relaxed the states that are stable or nearly so in a larger supercell, of 130 atoms whose images lie 12.4 Å apart, and corrected them likewise. That changed their energies by −0.34 eV at +2, −0.10 eV at 0, −0.09 eV at −1 with the hole trapped and +0.07 eV at −2. The results include those changes, while the structures and the relaxation that follows a capture are the first cell's. Any other charge takes the change of the nearest one that was repeated without a trapped carrier. Counting from the valence-band top, the first cell alone gave (+2/−2) unsettled at 0.35 eV.", "The level (+2/−2) is where those two charges cross, but the charge +1 may be stable between them, since its electron might trap itself in so polar a crystal, and no distortion that would trap it was calculated. Whatever that state's energy, the charges +2 and 0 cross 0.52 eV above the valence-band top and 2.81 eV below the conduction-band bottom. The charge of −2 may not be stable at all, since the state at a charge of +1 may lie lower.", "At a charge of −2, it has 6 O at 2.03 Å, where Ti had 6 O at 1.95 Å. At a charge of +2, it has 4 O at 1.93 to 1.98 Å, where Ti had 6 O at 1.95 Å (of which 2 O are now 2.58 to 2.86 Å away), and 2 O atoms have moved 1.0 to 1.3 Å off their sites, and two O have formed a bond of 1.50 Å.", "At a charge of 0 it or the atoms near it can rearrange, but the best such structure that was found misses being stable by 0.12 eV where it comes nearest: it has 6 O at 1.93 to 2.05 Å, where Ti had 6 O at 1.95 Å, and one O atom has moved 1.2 Å off its site, and two O have formed a bond of 1.52 Å.", "The following capture's numbers are only for information, and aren't settled, since one of its two states is never stable. At a charge of −1 the defect can capture an electron from the conduction-band bottom, which frees 2.99 eV. The atoms then move, by 2.0 amu^½ Å in mass-weighted distance, and give 1.01 eV to phonons, so the emission peaks at 1.98 eV. Of that relaxation, 0.36 eV is the correction for the cell's size, mostly for the ions' polarisation beyond it. The motion and its forces are only those within the cell. By the forces that set off that motion, the phonons' mean energy is 60 meV, and so the Huang–Rhys factor is 17. That makes the band 0.58 eV wide at half its height in the cold, and 0.64 eV at 300 K. The two states' parabolas cross 0.96 eV up, which is the classical barrier to capture without light. Any error in HSE06's gap passes into these energies. This capture is at the level (−1/−2), 0.34 eV above the valence-band top and 2.99 eV below the conduction-band bottom. That isn't among the levels above, since the state at a charge of −1 misses being stable by 0.11 eV where it comes nearest. In that state the hole traps itself. 61% of its orbital is on one O, with 13% on another O nearby. The first O's bond to Ti, of 1.85 Å, lengthens by 0.16 Å, its bond to Mg, of 2.03 Å, hardly changes, and its 4 bonds to Sr, of 2.59 to 2.89 Å, change by between −0.02 and +0.08 Å.", "The study stops at a charge of +2, though the defect may have more electrons to lose. So a level may be missing, and the formation energy too high where the Fermi level is low.", "These further numbers aren't settled. By r²SCAN's own states, at +2, 0 and −2, without the trapped one, (+2/−2) lies 0.45 eV above the valence-band top. With a calculated band mass of 0.89 free-electron masses, a hydrogen-like model would bind the electron at a charge of +1 by under 0.01 eV.", "With the Fermi level at the valence-band top, the formation energy is 3.06 eV at a charge of −1. By these runs that charge is never stable.", "O₂ is taken as no richer than at 1000 K and 1 bar, and all else is at 0 K. With the Fermi level less than 1.63 eV below the conduction-band bottom its energy is below zero, so it would form until it had pushed the Fermi level back.", "The level (+2/−2) lies inside r²SCAN's own valence band, and would leave the gap if it moved with that edge to HSE06's. In such a compound of Ti, HSE06's gap may be too wide as well as too narrow, and the levels' depths err with it. The edges' error also passes into the formation energies of charged states, and of those with a shallow or localised carrier.", "At a charge of +2, some of the holes are in a bond between the host's own O atoms. In r²SCAN the lowest such bond that we found in the perfect crystal, calculated likewise, has its own level (+2/0) 0.34 eV above the valence-band top. To move two of the defect's holes into one far away would cost 0.36 eV at +2. The perfect crystal wasn't tried with several such bonds, which may attract each other, so a level at which a second one forms may still be the host's.", "The chemical potentials rest on energies at 0 K in r²SCAN, by our DFT code, of the elements, the host and any competing phases, each relaxed within its symmetry and searched for lower magnetic states in small cells. Those phases were picked from lists of known and predicted crystals by earlier calculations and learned potentials' estimates, so one may have been missed. Unmeasured cells that seem to be only the host with a little of the guest weren't counted.", "Between the charges +2 and −2 this Mg's Bader charge changes by only 0.01 e, so the carriers that make that difference probably lie mostly on the host's atoms.", "This Mg has no valence electron left to give once the defect's charge is −2, so at +2 the further holes are on the host's atoms."], "on HSE06": ["Our DFT code then relaxed the perfect cell and six of the defect's structures in HSE06, on the same lattice. The perfect cell's atoms hardly moved. The valence-band top is the perfect cell's highest level, moved by HSE06's step from its k-point to the true top, and the gap of 3.3 eV is HSE06's by our DFT code.", "At a charge of +2, some of the holes are in a bond between the host's own O atoms. In HSE06 the lowest such bond that we found in the perfect crystal, calculated likewise, has its own level (+2/0) 0.53 eV above the valence-band top. The defect's state in HSE06 lies only 0.11 eV lower than it would with such holes in such bonds far away, so they are taken as the host's, and that method counts no charge from +2 up. Whether a charge more positive than 0 is stable isn't known.", "At each structure's end our DFT code searched for a lower electronic state, with the net spin free. The atoms were held in that search, so it can miss a state that is lower only once they have moved. For the states that count it found none more than 0.03 eV lower.", "Last, this hybrid relaxed the defect straight from each supplied structure. At +2, +1 and 0 that gave the state that counts, whose gain on relaxing is from there.", "With r²SCAN, VASP also relaxed the states that are stable or nearly so in a larger supercell, of 130 atoms whose images lie 12.4 Å apart, and corrected them likewise. That changed their energies by −0.34 eV at +2, −0.10 eV at 0, −0.09 eV at −1 and +0.07 eV at −2. HSE06 wasn't run in that cell, and its energies at those charges are given the same changes. Any other charge takes the change of the nearest one that was repeated without a trapped carrier. Where its own hole is spread and not trapped, that state takes the change of the one without it. But the hybrid's state takes −0.14 eV at +1 and −0.16 eV at 0 instead, which is r²SCAN's change for another of its structures or spins.", "As the Fermi level rises through the gap, the defect's charge seems to go from +2 to 0, then −2. (+2/0) isn't settled, and came out 0.59 eV above the valence-band top and 2.74 eV below the conduction-band bottom. It takes more than one electron at once (negative U), and there the charge +1 lies 0.16 eV higher. (0/−2) lies 0.61 eV above the valence-band top and 2.72 eV below the conduction-band bottom. It takes more than one electron at once (negative U), and there the charge −1 lies 0.36 eV higher.", "Counting from the valence-band top, the study from r²SCAN's energies, in the same gap, has (+2/−2) unsettled at 0.45 eV.", "At a charge of −2, it has 6 O at 2.04 Å, where Ti had 6 O at 1.95 Å. At a charge of 0, it has 5 O at 1.96 to 2.04 Å, where Ti had 6 O at 1.95 Å (of which 1 O is now 2.77 Å away), and one O atom has moved 1.2 Å away from the defect's site, and two O have formed a bond of 1.47 Å. At a charge of +2, it has 4 O at 1.93 to 1.99 Å, where Ti had 6 O at 1.95 Å (of which 2 O are now 2.65 to 2.93 Å away), and 2 O atoms have moved 1.0 to 1.3 Å off their sites, and two O have formed a bond of 1.46 Å.", "The defect's own relaxation in HSE06 gained 0.12 eV at +2, 0.91 eV at +1, 0.89 eV at 0, 0.07 eV at −1 and 0.07 eV at −2.", "The following capture's numbers are only for information, and aren't settled, since one of its two states isn't counted as stable. At a charge of 0 the defect can capture an electron from the conduction-band bottom, which frees 2.36 eV. Its luminescence isn't settled, since with the atoms held the charge of −1 didn't stay on the defect, so these numbers are only for information. The atoms then move, by 6.3 amu^½ Å in mass-weighted distance, and give 3.04 eV to phonons, which is more than that, so it gives off no light. Of that relaxation, 0.09 eV is the correction for the cell's size, mostly for the ions' polarisation beyond it. The motion and its forces are only those within the cell. Any error in HSE06's gap passes into these energies. So this capture's relaxation may include a step from one well to another, which one pair of parabolas doesn't describe, and no phonon energy, Huang–Rhys factor, barrier or width is given. This capture is at the level (0/−1), 0.97 eV above the valence-band top and 2.36 eV below the conduction-band bottom. That isn't among the levels above, since the state at a charge of −1 misses being stable by 0.36 eV where it comes nearest. In that state, with one unpaired electron and 66% of the atoms' spin on one O, it has 6 O at 2.00 to 2.05 Å, where Ti had 6 O at 1.95 Å.", "The study stops at a charge of +2, though the defect may have more electrons to lose. So a level may be missing where the Fermi level is low.", "In such a compound of Ti, HSE06's gap may be too wide as well as too narrow, and the levels' depths err with it.", "This Mg has no valence electron left to give once the defect's charge is −2, so at 0 and +2 the further holes are on the host's atoms."], "on DD-RSH-CAM": ["Our DFT code then relaxed the perfect cell and six of the defect's structures in DD-RSH-CAM, on the same lattice. The perfect cell's atoms hardly moved. The valence-band top is the perfect cell's highest level, moved by DD-RSH-CAM's step from its k-point to the true top, and the gap of 4.3 eV is DD-RSH-CAM's by our DFT code. DD-RSH-CAM's share of exact exchange falls from 100% at short range to 18% at long range, which is the inverse of the crystal's electronic permittivity, and is half way between at 0.3 Å. Where a band edge is made of d levels whose shell isn't full, DD-RSH-CAM's gap can be far too wide: by 1 to 3 eV in the monoxides from MnO to NiO (Liu et al., 2020, J. Phys.: Condens. Matter 32, 015502). In our tests it is 0.7 eV too wide in TiO₂, whose shell is empty, and in LiCoO₂, whose cobalt has no moment, it is 6.5 eV where HSE06 gives 4.2.", "At each structure's end our DFT code searched for a lower electronic state, with the net spin free. The atoms were held in that search, so it can miss a state that is lower only once they have moved. For the states that count it found none more than 0.03 eV lower.", "Last, this hybrid relaxed the defect straight from each supplied structure. At +2, +1 and 0 that gave the state that counts, whose gain on relaxing is from there.", "With r²SCAN, VASP also relaxed the states that are stable or nearly so in a larger supercell, of 130 atoms whose images lie 12.4 Å apart, and corrected them likewise. That changed their energies by −0.34 eV at +2, −0.10 eV at 0, −0.09 eV at −1 and +0.07 eV at −2. DD-RSH-CAM wasn't run in that cell, and its energies at those charges are given the same changes. Any other charge takes the change of the nearest one that was repeated without a trapped carrier. Where its own hole is spread and not trapped, that state takes the change of the one without it. But the hybrid's state takes −0.14 eV at +1 and −0.16 eV at 0 instead, which is r²SCAN's change for another of its structures or spins.", "As the Fermi level rises through the gap, the defect's charge goes from +2 to 0, then −2. (+2/0) lies 1.14 eV above the valence-band top and 3.13 eV below the conduction-band bottom. It takes more than one electron at once (negative U), and there the charge +1 lies 0.11 eV higher. (0/−2) lies 1.16 eV above the valence-band top and 3.11 eV below the conduction-band bottom. It takes more than one electron at once (negative U), and there the charge −1 lies 0.21 eV higher.", "Counting from the valence-band top, the study from r²SCAN's energies, in HSE06's gap of 3.3 eV, has (+2/−2) unsettled at 0.45 eV.", "At a charge of −2, it has 6 O at 2.05 Å, where Ti had 6 O at 1.95 Å. At a charge of 0, it has 5 O at 1.94 to 2.05 Å, where Ti had 6 O at 1.95 Å (of which 1 O is now 2.90 Å away), and one O atom has moved 1.2 Å away from the defect's site, and two O have formed a bond of 1.45 Å. At a charge of +2, it has 4 O at 1.92 to 2.00 Å, where Ti had 6 O at 1.95 Å (of which 2 O are now 2.76 to 3.00 Å away), and 2 O atoms have moved 1.0 to 1.3 Å off their sites, and two O have formed a bond of 1.44 Å.", "The defect's own relaxation in DD-RSH-CAM gained 0.24 eV at +2, 1.18 eV at +1, 0.89 eV at 0, 0.15 eV at −1 and 0.15 eV at −2.", "The following capture's numbers are only for information, and aren't settled, since one of its two states isn't counted as stable. At a charge of 0 the defect can capture an electron from the conduction-band bottom, which frees 2.90 eV. Its luminescence isn't settled, since with the atoms held the charge of −1 didn't stay on the defect, so these numbers are only for information. The atoms then move, by 6.3 amu^½ Å in mass-weighted distance, and give 3.34 eV to phonons, which is more than that, so it gives off no light. Of that relaxation, 0.10 eV is the correction for the cell's size, mostly for the ions' polarisation beyond it. The motion and its forces are only those within the cell. Any error in DD-RSH-CAM's gap passes into these energies. So this capture's relaxation may include a step from one well to another, which one pair of parabolas doesn't describe, and no phonon energy, Huang–Rhys factor, barrier or width is given. This capture is at the level (0/−1), 1.37 eV above the valence-band top and 2.90 eV below the conduction-band bottom. That isn't among the levels above, since the state at a charge of −1 misses being stable by 0.21 eV where it comes nearest. In that state, with one unpaired electron and 76% of the atoms' spin on one O, it has 6 O at 1.99 to 2.07 Å, where Ti had 6 O at 1.95 Å.", "The study stops at a charge of +2, though the defect may have more electrons to lose. So a level may be missing where the Fermi level is low.", "At a charge of +2, some of the holes are in a bond between the host's own O atoms. In DD-RSH-CAM the lowest such bond that we found in the perfect crystal, calculated likewise, has its own level (+2/0) 1.04 eV above the valence-band top. To move two of the defect's holes into one far away would cost 0.20 eV at +2. The perfect crystal wasn't tried with several such bonds, which may attract each other, so a level at which a second one forms may still be the host's.", "This Mg has no valence electron left to give once the defect's charge is −2, so at 0 and +2 the further holes are on the host's atoms."]}, "run_times": ["HSE06 single point, with a search for lower states, in our DFT code, 2 runs (60 atoms): 207 to 555 s each on 8 vCPUs (AMD EPYC, Intel Xeon).", "HSE06 relaxation, with a search for lower states, in our DFT code, 6 runs (60 atoms): 83 to 1,365 s each on 8 vCPUs (AMD EPYC, Intel Xeon).", "HSE06 band edges of the host in our DFT code (5 atoms): 6 s on 16 vCPUs (AMD EPYC).", "DD-RSH-CAM single point, with a search for lower states, in our DFT code, 2 runs (60 atoms): 386 to 754 s each on 8 vCPUs (AMD EPYC, Intel Xeon).", "DD-RSH-CAM relaxation, with a search for lower states, in our DFT code, 6 runs (60 atoms): 120 to 4,444 s each on 8 vCPUs (AMD EPYC, Intel Xeon).", "DD-RSH-CAM band edges of the host in our DFT code (5 atoms): 7 s on 16 vCPUs (AMD EPYC).", "HSE06 relaxation, with a search for lower states, in our DFT code, 2 runs (60 atoms): 18 to 33 s each on one H100.", "DD-RSH-CAM relaxation, with a search for lower states, in our DFT code, 3 runs (60 atoms): 26 to 80 s each on one H100.", "HSE06 single point of a reference in our DFT code, 2 runs (2 atoms): 24 to 37 s each on 8 vCPUs (AMD EPYC).", "r²SCAN single point, with a search for lower states, in our DFT code, 3 runs (60 atoms): 43 to 69 s each on 8 vCPUs (AMD EPYC, AMD EPYC 9755, Intel Xeon).", "r²SCAN single point of a reference in our DFT code, 2 runs (2 atoms): 4 to 6 s each on 8 vCPUs (AMD EPYC)."]}